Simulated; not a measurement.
{"formula": "CsKSnS3", "space_group": "C2/m", "property": "relaxed structure and formation energy", "method": {"name": "r²SCAN+rVV10", "program": "dft"}, "notes": ["The values with spin–orbit coupling rest on a further run, with no atom moved. All the others leave it out.", "The hull is built from a list of measured and predicted phases of these elements, in the same method. Most of those were relaxed by a learned potential and then loosely by DFT, which in a few left the potential's cell as it was.", "A label such as S1 counts that element's sites, in the structure's order.", "The formation energy is relative to bcc Cs, bcc K, grey Sn and orthorhombic S₈.", "The gap in r²SCAN+rVV10 is typically 20 to 30% too narrow, by our tests."], "structure": {"cell": {"a": 13.973, "b": 7.023, "c": 10.034, "beta": 127.78}, "sites": [["Cs", "4i", 0.1901, 0, 0.8191], ["K", "4i", 0.4192, 0, 0.6384], ["Sn", "4i", 0.1317, 0, 0.1997], ["S", "4g", 0, 0.2575, 0], ["S", "4i", 0.1295, 0, 0.4302], ["S", "4i", 0.3195, 0, 0.2527]], "relaxed_in": "r²SCAN+rVV10", "before_relaxation": {"source": "a calculated one from the Open Quantum Materials Database", "space_group": "P-1", "cell": {"a": 7.116, "b": 7.907, "c": 8.649, "alpha": 76.34, "beta": 70.57, "gamma": 64.99}, "sites": [["Cs", "2i", 0.1627, 0.4484, 0.1901], ["K", "2i", 0.4121, 0.7948, 0.3751], ["Sn", "2i", 0.1418, 0.9328, 0.8069], ["S", "2i", 0.1407, 0.1617, 0.576], ["S", "2i", 0.2329, 0.0213, 0.0246], ["S", "2i", 0.3364, 0.6152, 0.7594]]}}, "values": {"formation_energy_eV_per_atom": -1.133, "energy_above_hull_meV_per_atom": 0, "cohesive_energy_eV_per_atom": 3.53, "band_gap_eV": 2.76, "gap_is_direct": false, "least_direct_gap_eV": 2.8, "density_g_per_cm3": 3.3, "volume_Å3_per_atom": 32.43, "magnetic_order": "none", "formation_energy_with_spin_orbit_eV_per_atom": -1.131, "band_gap_with_spin_orbit_eV": 2.76, "least_direct_gap_with_spin_orbit_eV": 2.8, "dimensions_of_bonding": 3, "is_polar": false, "nearest_neighbours_Å": {"Sn–S": 2.33, "K–S": 3.1, "Cs–S": 3.45}, "neighbours": {"Cs": "7 S at 3.45 to 3.91 Å [distorted CsS₇ pentagonal bipyramid; 2 more S at 4.42 Å]", "K": "7 S at 3.10 to 3.56 Å [distorted KS₇ pentagonal bipyramid]", "Sn": "4 S (1 at 2.33, 1 at 2.34 and 2 at 2.48 Å) [SnS₄ tetrahedron, angles 94 to 118°]", "S1": "2 Sn at 2.48 Å (86° apart), 2 K at 3.51 Å and 2 Cs at 3.91 Å", "S2": "1 Sn at 2.33 Å, 3 K (1 at 3.22 and 2 at 3.56 Å) and 2 Cs at 3.45 and 3.54 Å", "S3": "1 Sn at 2.34 Å, 2 K at 3.10 and 3.21 Å and 3 Cs (1 at 3.54 and 2 at 3.57 Å)"}, "shortest_distances_of_other_pairs_Å": {"Sn–Sn": 3.4, "K–Sn": 3.72}, "lowest_mixture_of_other_formulas": [{"formula": "Cs2SnS3", "space_group": "C2/m", "share_of_atoms": 0.5, "formation_energy_eV_per_atom": -1.16, "structure_is_by_analogy": true}, {"formula": "K2SnS3", "space_group": "P-1", "share_of_atoms": 0.5, "formation_energy_eV_per_atom": -1.102, "structure_is_from": "the Materials Project"}], "energy_above_that_mixture_meV_per_atom": -2}, "notes_on_the_results": {"notes": ["DFT reaches this structure both by itself and after a learned potential has taken the relaxation's first steps. No distortion of lower symmetry was looked for, except any that an order of spins or orbitals brings, so the crystal may be unstable against one.", "The crystal's relaxation began in space group P-1 with 12 atoms in the primitive cell, and ended within 0.03 Å of the higher symmetry of space group C2/m.", "Through its 4 S, Sn shares an edge with 1 Sn. That count leaves out Cs and K.", "No other structure of this formula was found to lie lower.", "No moments survive from a start with parallel spins.", "The band gap is indirect, from the zone-boundary point k = (0, 0, 0.5) to Γ. The least direct gap lies at Γ. Here k is in the reciprocal axes of the conventional cell."], "on_the_method": {"known_error": "On compounds with a large volume per atom in our tests, it missed measured formation enthalpies by 0.06 eV per atom and volumes by 1.7% on average. Its competing phases and elements may have used any of our builds. Put on one zero, their energies agreed within 0.13 meV per atom in nine of ten, but about one magnetic run in fifty ended in another state."}}, "run_times": {"relaxation_and_ground_state": ["The learned potential PET-MAD, first guess at the structure, which DFT may not use (12 atoms): 12 s on 4 vCPUs (AMD EPYC).", "r²SCAN+rVV10 single point, 2 runs (12 atoms, 36 k-points, spin-polarised): 15 to 16 s each on 16 vCPUs (Intel Xeon).", "r²SCAN+rVV10 single point (12 atoms, 18 k-points): 17 s on 4 vCPUs (Intel Xeon).", "r²SCAN+rVV10 relaxation, 6 runs (12 atoms): from 7 s (36 k-points, 7 steps) to 23 s (120 k-points, 2 steps) on 16 vCPUs, summing to 92 s.", "r²SCAN+rVV10 single point with band energies, 2 runs (12 atoms, 36 k-points): 8 s (bands at 119 k-points) and 10 s (bands at 29 k-points) on 16 vCPUs (Intel Xeon).", "r²SCAN+rVV10+SOC single point with band energies (12 atoms, 18 k-points, bands at 10 k-points): 11 s on 16 vCPUs (Intel Xeon).", "Together these used 42 vCPU-minutes."]}}